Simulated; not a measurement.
{"property": "hyperfine couplings of a paramagnetic defect, as ESR and ENDOR would see them", "host": "wurtzite AlN", "formula": "AlN", "defect": "B on a site of Al next to an interstitial N", "symbol": "B_Al–N_i", "charge": 2, "spin_S": "1/2", "method": "Every coupling is calculated by DFT, and not measured, in the plane-wave PAW program VASP 6.6.1 (a patched build), with the tensors as in Szász, Hornos, Marsman and Gali (Phys. Rev. B 88, 075202). Each is under its method's name: the screened hybrid HSE06; DD-PBE0, an unscreened hybrid with a share of 1/ε∞ = 0.236 of exact exchange (with ε∞ from r²SCAN in our DFT code); the meta-GGA r²SCAN; or the GGA PBEsol. With less exact exchange a trapped carrier tends to spread further. The cell has 160 sites, on r²SCAN's lattice from our DFT code, with the Γ point alone, a cutoff of 400 eV and the PAW files Al_GW, B and N. The starting structure and the spin came from an earlier search over sites, shapes and spins, in r²SCAN and HSE06 in our DFT code. HSE06 relaxed it at that spin, aiming at forces under 0.05 eV/Å. Each method was then made self-consistent at that one structure and spin, from HSE06's orbitals. To show the one k-point's error, which is probably smaller in the hybrids, PBEsol was also run on a 2×2×2 Monkhorst–Pack mesh. The contact term includes VASP's perturbative term for the core's polarisation at B and N, which VASP finds with a GGA's potential in every method. It leaves out the frozen core's polarisation at Al. The calculation is scalar-relativistic, with no spin–orbit coupling, and so has no g shift and no orbital term. It has no vibrations either. Nuclear spins, moments and abundances are from EasySpin's table, after Stone (IAEA INDC(NDS)-0658 and 0650).", "lab_check": "For nuclei other than transition-metal guests' own, the method passed its check against 73 measured couplings of 45 centres: HSE06's median error in a coupling's size was 7%, with 65 within 30%. DD-PBE0's was 7%, r²SCAN's 10% and PBEsol's 19%. HSE06's median error in 16 measured quadrupole couplings' sizes was 8%, and 58 of 71 centres had the point group of their source's model. Signs weren't checked, and many of the measured values were read from abstracts or from others' tables. Another 8 measured centres have no finished calculation.", "known_error": "In tests in HSE06 on a few centres, the largest coupling of the atom with the most spin changed by up to 7% in a cell twice as large (5 centres, in SiC, AlN, Si₃N₄ and HfO₂), by up to 3% with a higher cutoff and finer grids (9 centres), and by under 1% when relaxed further (10). In the first two of those tests, weaker couplings changed by up to 11% and 6%. All of those were at the Γ point. For five more centres in smaller cells of InGaZnO₄, In₂O₃ and ZnO, three of them at a mean-value point, the higher cutoff and finer grids changed none by over 4%. In narrower gaps the spin reaches further, and the errors are larger: for Se⁺ in Si, in PBEsol, 512 sites on a mesh changed the nearest Si's coupling by about 20%, and a weaker one by over a factor of two. Each PAW file was tested on a few small radicals or free ions, against all-electron X2C in PySCF in the same functional, with the coupling's operator by our own code. Each isotope below has VASP's error in a for the worst test with s-like spin, and for the worst with pure p or d spin, whose a comes from polarisation alone, where there was such a test. Those errors are percentages of the all-electron HSE06 value, and a positive one lies on the side away from zero. With p or d spin, much of r²SCAN's and PBEsol's difference from HSE06 in a is this error in the core's treatment, so b and the atoms' spins compare the functionals more fairly. The field gradients weren't tested in that way. Quadrupole couplings of B, Zn, Ga, Ge and In may be somewhat off. Searching 61 defects again, with three times the random moves, found a lower state at 7 of their 183 stable charges (4%).", "definitions": "Couplings are for H = S·A·I, with the state's whole spin S, and include the sign of the isotope's magnetic moment. The isotropic part a is the contact term. The axial part b is half of the dipolar principal value of largest size, so an axial tensor has a + 2b along its axis and a − b across it. At g = 2, 28.0 MHz splits a line by 1 mT. Vzz is the electric field gradient's principal value of largest size, and η is |Vxx − Vyy|/|Vzz|. In the methods other than HSE06, b and Vzz are from the principal values whose axes lie nearest to HSE06's. An atom's spin is the net spin, in electrons, of all the space that is nearer to it than to any other atom, so a vacancy's is shared among its neighbours. The parts by angular momentum are those within its PAW sphere, which misses much of a diffuse orbital and can take in some of a neighbour's. Places are in Å from the defect's middle. They and the axes are in the Cartesian frame of the primitive cell below. A small v is a vacancy.", "notes": ["The quadrupole coupling of Al may be somewhat too small, through its PAW file."], "structure_in_HSE06": {"in_words": "One B lies 0.73 Å from a 4-fold site of Al, with 3 N at 1.45 to 1.47 Å. One N lies 0.72 Å from a 4-fold site of Al, with 2 N at 1.40 to 1.41 Å and 1 B at 1.45 Å. Those two atoms are 1.45 Å apart.", "atoms_as_element_x_y_z_spin": ["B 0.00 0.59 -0.42 -0.01", "N 0.00 -0.59 0.42 0.56", "N 0.00 -0.29 1.78 0.14", "N 0.00 -1.80 -0.30 0.12", "N 1.38 1.01 -0.67 0.03", "N -1.38 1.01 -0.67 0.03", "Al 0.00 -2.01 2.59 0.00"]}, "spin_on_all_atoms_by_element": {"HSE06": {"Al": 0.09, "B": -0.01, "N": 0.92}, "DD-PBE0": {"Al": 0.09, "B": -0.01, "N": 0.92}, "r²SCAN": {"Al": 0.09, "B": -0.01, "N": 0.92}, "PBEsol": {"Al": 0.11, "B": -0.01, "N": 0.9}, "PBEsol on the mesh": {"Al": 0.11, "B": -0.01, "N": 0.9}}, "isotopes": {"¹⁴N": {"I": "1", "γ/2π_MHz/T": 3.078, "Q_barn": 0.02044, "natural_abundance_percent": 99.632, "tests_on_radicals": {"with s-like spin": {"all_electron_a_in_HSE06_MHz": 127, "VASP's_error_percent": {"HSE06": 2, "r²SCAN": 13, "PBEsol": 5}}, "with pure p spin": {"all_electron_a_in_HSE06_MHz": 26.2, "VASP's_error_percent": {"HSE06": 6, "r²SCAN": 67, "PBEsol": 22}}, "VASP's_error_in_b_in_HSE06_percent": 3}}, "¹¹B": {"I": "3/2", "γ/2π_MHz/T": 13.663, "Q_barn": 0.04059, "natural_abundance_percent": 80.1, "tests_on_radicals": {"with s-like spin": {"all_electron_a_in_HSE06_MHz": 375, "VASP's_error_percent": {"HSE06": 1, "r²SCAN": 2, "PBEsol": 4}}, "with pure p spin": {"all_electron_a_in_HSE06_MHz": -22.0, "VASP's_error_percent": {"HSE06": 99, "r²SCAN": -81, "PBEsol": 5}}, "VASP's_error_in_b_in_HSE06_percent": 2}}, "²⁷Al": {"I": "5/2", "γ/2π_MHz/T": 11.103, "Q_barn": 0.1466, "natural_abundance_percent": 100.0, "tests_on_radicals": {"with s-like spin": {"all_electron_a_in_HSE06_MHz": 640, "VASP's_error_percent": {"HSE06": -1, "r²SCAN": -5, "PBEsol": 0}}, "with pure p spin": {"all_electron_a_in_HSE06_MHz": -118, "VASP's_error_percent": {"HSE06": 4, "r²SCAN": 11, "PBEsol": -4}}, "VASP's_error_in_b_in_HSE06_percent": 0}}}, "about_the_shells": "No symmetry was imposed on the runs. The approximate point group has those of the crystal's operations that keep the nearby atoms within 0.07 Å (0.2 Å in a flexible network, if its bonds match), and the main spins and their couplings within 15%, in HSE06 or on a mesh if one was run. Spins and tensors are averaged over it, since the supercell and its k-point often have less symmetry than the defect. Where they split like nuclei by more than that, the group found is too low. A shell is the nuclei of one element that lie about as far from the defect's middle and whose principal values match within about 5% of the largest, by symmetry or by chance. Its values are their mean, and its place, neighbours and axis are those of one of them. Only the defect's own atoms, those with the most spin and the most strongly coupled are given, and none that lies nearly as close to the defect's image in the next cell. The values are for one frozen structure, whose spin can be gathered on fewer atoms than ESR finds. A real centre that hops or tunnels between like distortions shows their average, and one on another of the host's sites may differ.", "approximate_point_group": "Cs", "shells": [{"nucleus": "¹⁴N", "count": 1, "role": "the defect's own and the one with the most spin in HSE06", "place_Å": "0.00 -0.59 0.42", "neighbours": "2 N at 1.40 to 1.41 Å and 1 B at 1.45 Å", "spin_on_each_atom": {"HSE06": 0.558, "DD-PBE0": 0.556, "r²SCAN": 0.545, "PBEsol": 0.479, "PBEsol on the mesh": 0.483}, "spin_in_its_sphere_in_HSE06": {"s": 0.022, "p": 0.425}, "isotropic_a_MHz": {"HSE06": 39.7, "DD-PBE0": 38.4, "r²SCAN": 52.7, "PBEsol": 21.1, "PBEsol on the mesh": 21.3}, "core's_part_of_a_in_HSE06_MHz": -35.6, "axial_b_MHz": {"HSE06": 35.0, "DD-PBE0": 34.8, "r²SCAN": 34.9, "PBEsol": 29.9, "PBEsol on the mesh": 30.1}, "principal_values_in_HSE06_MHz": [110, 4.78, 4.59], "axis_of_b_in_HSE06": "1.00 0.00 0.00", "quadrupole_coupling_eQVzz/h_MHz": {"HSE06": 4.06, "DD-PBE0": 4.07, "r²SCAN": 4.23, "PBEsol": 4.23, "PBEsol on the mesh": 4.22}, "η_in_HSE06": 0.08}, {"nucleus": "¹¹B", "count": 1, "role": "the defect's own", "place_Å": "0.00 0.59 -0.42", "from_the_nearest_atom_with_the_most_spin_Å": 1.45, "neighbours": "3 N at 1.45 to 1.47 Å", "spin_on_each_atom": {"HSE06": -0.01, "DD-PBE0": -0.009, "r²SCAN": -0.012, "PBEsol": -0.005, "PBEsol on the mesh": -0.005}, "spin_in_its_sphere_in_HSE06": {"s": -0.005, "p": -0.013}, "isotropic_a_MHz": {"HSE06": -21.3, "DD-PBE0": -21.0, "r²SCAN": -24.0, "PBEsol": -15.5, "PBEsol on the mesh": -15.5}, "core's_part_of_a_in_HSE06_MHz": 2.01, "axial_b_MHz": {"HSE06": 2.41, "DD-PBE0": 2.41, "r²SCAN": 2.19, "PBEsol": 2.2, "PBEsol on the mesh": 2.21}, "principal_values_in_HSE06_MHz": [-24.8, -22.6, -16.5], "axis_of_b_in_HSE06": "0.00 0.81 -0.59", "quadrupole_coupling_eQVzz/h_MHz": {"HSE06": 4.3, "DD-PBE0": 4.3, "r²SCAN": 4.3, "PBEsol": 4.0, "PBEsol on the mesh": 4.0}, "η_in_HSE06": 0.36}, {"nucleus": "²⁷Al", "count": 2, "place_Å": "-1.63 -2.77 0.09", "from_the_nearest_atom_with_the_most_spin_Å": 2.74, "neighbours": "4 N at 1.85 to 1.94 Å", "spin_on_each_atom": {"HSE06": 0.018, "DD-PBE0": 0.018, "r²SCAN": 0.018, "PBEsol": 0.02, "PBEsol on the mesh": 0.02}, "spin_in_its_sphere_in_HSE06": {"s": 0.005, "p": 0.008, "d": 0.004}, "isotropic_a_MHz": {"HSE06": 40.2, "DD-PBE0": 40.6, "r²SCAN": 43.2, "PBEsol": 44.0, "PBEsol on the mesh": 44.1}, "axial_b_MHz": {"HSE06": 4.04, "DD-PBE0": 4.06, "r²SCAN": 4.03, "PBEsol": 4.13, "PBEsol on the mesh": 4.17}, "principal_values_in_HSE06_MHz": [48.2, 36.4, 35.9], "axis_of_b_in_HSE06": "0.80 0.52 -0.31", "quadrupole_coupling_eQVzz/h_MHz": {"HSE06": 8.61, "DD-PBE0": 8.62, "r²SCAN": 8.23, "PBEsol": 8.21, "PBEsol on the mesh": 8.2}, "η_in_HSE06": 0.2}, {"nucleus": "²⁷Al", "count": 2, "place_Å": "-1.59 0.88 2.47", "from_the_nearest_atom_with_the_most_spin_Å": 2.98, "neighbours": "4 N at 1.85 to 2.09 Å", "spin_on_each_atom": {"HSE06": 0.021, "DD-PBE0": 0.021, "r²SCAN": 0.021, "PBEsol": 0.023, "PBEsol on the mesh": 0.024}, "spin_in_its_sphere_in_HSE06": {"s": 0.003, "p": 0.009, "d": 0.003}, "isotropic_a_MHz": {"HSE06": 28.8, "DD-PBE0": 29.3, "r²SCAN": 32.5, "PBEsol": 33.6, "PBEsol on the mesh": 35.7}, "axial_b_MHz": {"HSE06": 4.28, "DD-PBE0": 4.31, "r²SCAN": 4.27, "PBEsol": 4.51, "PBEsol on the mesh": 4.55}, "principal_values_in_HSE06_MHz": [37.4, 24.7, 24.4], "axis_of_b_in_HSE06": "0.71 -0.61 -0.36", "quadrupole_coupling_eQVzz/h_MHz": {"HSE06": 13.2, "DD-PBE0": 13.2, "r²SCAN": 12.6, "PBEsol": 12.6, "PBEsol on the mesh": 12.6}, "η_in_HSE06": 0.26}, {"nucleus": "¹⁴N", "count": 1, "place_Å": "0.00 -0.29 1.78", "from_the_nearest_atom_with_the_most_spin_Å": 1.4, "neighbours": "1 N at 1.40 Å and 3 Al at 1.90 to 2.09 Å", "spin_on_each_atom": {"HSE06": 0.14, "DD-PBE0": 0.14, "r²SCAN": 0.138, "PBEsol": 0.149, "PBEsol on the mesh": 0.148}, "spin_in_its_sphere_in_HSE06": {"s": 0.002, "p": 0.081}, "isotropic_a_MHz": {"HSE06": 1.97, "DD-PBE0": 1.75, "r²SCAN": 6.38, "PBEsol": 0.39, "PBEsol on the mesh": 0.35}, "core's_part_of_a_in_HSE06_MHz": -6.82, "axial_b_MHz": {"HSE06": 8.09, "DD-PBE0": 8.09, "r²SCAN": 7.95, "PBEsol": 7.83, "PBEsol on the mesh": 7.73}, "principal_values_in_HSE06_MHz": [18.1, -6.38, -5.85], "axis_of_b_in_HSE06": "1.00 0.00 0.00", "quadrupole_coupling_eQVzz/h_MHz": {"HSE06": 5.28, "DD-PBE0": 5.28, "r²SCAN": 5.34, "PBEsol": 4.87, "PBEsol on the mesh": 4.86}, "η_in_HSE06": 0.33}, {"nucleus": "¹⁴N", "count": 1, "place_Å": "0.00 -1.80 -0.30", "from_the_nearest_atom_with_the_most_spin_Å": 1.41, "neighbours": "1 N at 1.41 Å and 3 Al at 1.94 to 2.21 Å", "spin_on_each_atom": {"HSE06": 0.119, "DD-PBE0": 0.119, "r²SCAN": 0.12, "PBEsol": 0.13, "PBEsol on the mesh": 0.13}, "spin_in_its_sphere_in_HSE06": {"s": 0.002, "p": 0.073}, "isotropic_a_MHz": {"HSE06": 2.08, "DD-PBE0": 1.87, "r²SCAN": 6.18, "PBEsol": 0.39, "PBEsol on the mesh": 0.37}, "core's_part_of_a_in_HSE06_MHz": -6.17, "axial_b_MHz": {"HSE06": 7.47, "DD-PBE0": 7.46, "r²SCAN": 7.49, "PBEsol": 7.3, "PBEsol on the mesh": 7.26}, "principal_values_in_HSE06_MHz": [17.0, -5.78, -4.99], "axis_of_b_in_HSE06": "1.00 0.00 0.00", "quadrupole_coupling_eQVzz/h_MHz": {"HSE06": 5.55, "DD-PBE0": 5.54, "r²SCAN": 5.59, "PBEsol": 5.12, "PBEsol on the mesh": 5.1}, "η_in_HSE06": 0.23}, {"nucleus": "¹⁴N", "count": 2, "place_Å": "-1.38 1.01 -0.67", "from_the_nearest_atom_with_the_most_spin_Å": 2.38, "neighbours": "1 B at 1.47 Å and 3 Al at 1.91 to 2.05 Å", "spin_on_each_atom": {"HSE06": 0.029, "DD-PBE0": 0.029, "r²SCAN": 0.032, "PBEsol": 0.032, "PBEsol on the mesh": 0.033}, "spin_in_its_sphere_in_HSE06": {"s": 0.002, "p": 0.02}, "isotropic_a_MHz": {"HSE06": 5.62, "DD-PBE0": 5.6, "r²SCAN": 6.26, "PBEsol": 5.26, "PBEsol on the mesh": 5.07}, "core's_part_of_a_in_HSE06_MHz": -1.52, "axial_b_MHz": {"HSE06": 1.74, "DD-PBE0": 1.73, "r²SCAN": 1.9, "PBEsol": 1.82, "PBEsol on the mesh": 1.84}, "principal_values_in_HSE06_MHz": [9.09, 3.91, 3.86], "axis_of_b_in_HSE06": "-0.33 0.77 -0.54", "quadrupole_coupling_eQVzz/h_MHz": {"HSE06": -1.49, "DD-PBE0": -1.49, "r²SCAN": -1.47, "PBEsol": -1.38, "PBEsol on the mesh": -1.38}, "η_in_HSE06": 0.65}, {"nucleus": "²⁷Al", "count": 1, "place_Å": "0.00 -2.01 2.59", "from_the_nearest_atom_with_the_most_spin_Å": 2.6, "neighbours": "4 N at 1.85 to 1.90 Å", "spin_on_each_atom": {"HSE06": 0.004, "DD-PBE0": 0.004, "r²SCAN": 0.004, "PBEsol": 0.005, "PBEsol on the mesh": 0.004}, "spin_in_its_sphere_in_HSE06": {"p": -0.001, "d": 0.001}, "isotropic_a_MHz": {"HSE06": -3.29, "DD-PBE0": -3.27, "r²SCAN": -3.75, "PBEsol": -3.22, "PBEsol on the mesh": -3.1}, "axial_b_MHz": {"HSE06": 0.61, "DD-PBE0": 0.61, "r²SCAN": 0.58, "PBEsol": 0.53, "PBEsol on the mesh": 0.53}, "principal_values_in_HSE06_MHz": [-3.91, -3.89, -2.06], "axis_of_b_in_HSE06": "0.00 -0.61 0.79", "quadrupole_coupling_eQVzz/h_MHz": {"HSE06": 7.41, "DD-PBE0": 7.41, "r²SCAN": 7.08, "PBEsol": 7.07, "PBEsol on the mesh": 6.99}, "η_in_HSE06": 0.04}], "agreement_between_methods": {"about": "Each is against HSE06. The overlap is 1 − Σ|s − s′|/Σ(|s| + |s′|) over all atoms, and is 1 where their spins are the same. The counts and the mean are over the shells above that have a principal value of 5 MHz or more in HSE06, and the mean is of the changes' sizes, in the principal value whose axis lies nearest to that of HSE06's largest. DD-PBE0 has nearly HSE06's share of exact exchange in this host, so their agreement is little test.", "DD-PBE0": {"overlap_of_the_atoms'_spins": 1.0, "shells_with_the_same_sign_of_a": "7 of 7", "same_strongest_shell": true, "mean_change_in_the_largest_principal_value_percent": 1}, "r²SCAN": {"overlap_of_the_atoms'_spins": 0.98, "shells_with_the_same_sign_of_a": "7 of 7", "same_strongest_shell": true, "mean_change_in_the_largest_principal_value_percent": 14}, "PBEsol": {"overlap_of_the_atoms'_spins": 0.92, "shells_with_the_same_sign_of_a": "7 of 7", "same_strongest_shell": true, "mean_change_in_the_largest_principal_value_percent": 14}}, "host_crystal": {"space_group": "P6_3mc", "primitive_cell_Å": ["3.1071 0.0000 0.0000", "-1.5536 2.6908 0.0000", "0.0000 0.0000 4.9789"], "supercell_matrix": [[-4, 0, 0], [1, -2, 2], [2, 5, 0]], "nearest_image_Å": 12.4}, "run_times": ["a rough start in PBEsol or PBEsol+U, an HSE06 relaxation, and the couplings in HSE06 and then in the three other methods, and in PBEsol on a mesh, in VASP (161 atoms): 3,311 s on 16 vCPUs (AMD EPYC)."]}